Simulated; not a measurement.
{"formula": "MgPt2Zn3Si2", "space_group": "P3m1", "property": "plasma frequency and Fermi velocity", "method": {"name": "r²SCAN", "program": "The DFT code and BoltzTraP2 26.3.1", "known_error": "In our tests on 28 metals, its plasma frequencies missed the measured ones by 13% in the median and were mostly too high, most of all in the magnets Fe and FeSn, at 1.7 and 2.6 times the measured."}, "notes": ["BoltzTraP2 interpolated the bands from 198 irreducible k-points. The sums over the Fermi surface are at 300 K, without spin–orbit coupling. The plasma frequency is Drude's, unscreened. All electrons are taken to have one mean free path λ, which isn't calculated. Correlations that make electrons heavier are left out."], "structure": {"cell": {"a": 4.187, "c": 8.114}, "sites": [["Mg", "1a", 0, 0, 0], ["Pt", "1a", 0, 0, 0.3325], ["Pt", "1b", "1/3", "2/3", 0.8271], ["Zn", "1a", 0, 0, 0.654], ["Zn", "1b", "1/3", "2/3", 0.1648], ["Zn", "1b", "1/3", "2/3", 0.5017], ["Si", "1c", "2/3", "1/3", 0.319], ["Si", "1c", "2/3", "1/3", 0.819]], "relaxed_in": "r²SCAN", "starting_structure": "a calculated one from the Open Quantum Materials Database"}, "values": {"plasma_frequency_eV": 4.72, "rms_fermi_velocity_1e5_m_per_s": 7.68, "resistivity_times_mean_free_path_1e-16_ohm_m2": 18.8, "lowest_plasma_frequency_eV": 2.67, "highest_plasma_frequency_eV": 5.47, "resistivity_times_mean_free_path_along_best_axis_1e-16_ohm_m2": 14.5, "resistivity_times_mean_free_path_along_worst_axis_1e-16_ohm_m2": 45.4}, "ground_state": {"method": "r²SCAN", "program": "dft", "energy_above_hull_meV_per_atom": 62, "magnetic_order": "none"}, "notes_on_the_results": {"notes": ["The plasma frequency is 5.47 eV in the ab plane and 2.67 along c, with a root mean square of 4.72. On their own k-mesh, these sums have 0.22 states per eV and atom at the Fermi level.", "The resistivity times λ is 14.5 × 10⁻¹⁶ Ω m² in the ab plane and 45.4 along c, with a harmonic mean of 18.8."]}, "run_times": {"this_property": ["r²SCAN single point with band energies (8 atoms, 450 k-points, bands at 84 k-points): 23 s on 4 vCPUs (AMD EPYC).", "r²SCAN single point with band energies, 2 runs (8 atoms, 450 k-points): 10 s (bands at 198 k-points) and 12 s (bands at 320 k-points) on 16 vCPUs (AMD EPYC).", "BoltzTraP2, band interpolation and Boltzmann transport, 2 runs (8 atoms, 6 bands): 14 s (198 irreducible k-points) and 15 s (84 irreducible k-points) on 4 vCPUs (AMD EPYC).", "Together these used 9.3 vCPU-minutes."]}}